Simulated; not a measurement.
{"material": "amorphous B₄₉H₃₀N₂₁ at 2.651 g/cm³", "nominal_atomic_percent": {"B": 49.0, "H": 30.0, "N": 21.0}, "how_its_cells_were_made": "Learned potentials (NEPs) cooled 6 melts of about 127 atoms (starting temperature 3700 to 4000 K) at 8.4 to 35 K/ps, at the stated density. Of several coolings of each, the amorphous one of lowest energy was annealed by the learned potential PET-MAD. The amorphous ones were 6 from NEP89. VASP, in r²SCAN+rVV10 without spin, then relaxed each glass's atoms at 0 K. Springs hindered gas molecules from forming while it was hot. The density is an input. So fast a quench leaves far more dangling bonds than a real film has, and the composition may really crystallise or unmix.", "cell": "Number 5 of 6. One cell's values scatter about the glass's.", "atoms_in_the_cell": {"B": 63, "H": 38, "N": 27}, "structure": {"method": "A learned potential's quench, last relaxed in r²SCAN+rVV10 by our DFT code.", "cubic_cell_side_angstrom": 8.826, "positions_angstrom": {"B": [[2.74, 4.49, 2.98], [7.78, 4.68, 0.5], [6.18, 2.75, 0.45], [2.36, 1.65, 4.92], [0.45, 6.83, 8.82], [3.78, 5.92, 1.29], [6.14, 2.54, 5.62], [5.05, 5.71, 6.64], [0.29, 0.5, 6.38], [7.43, 1.61, 1.91], [2.11, 0.11, 3.97], [7.26, 4.78, 5.57], [8.56, 0.93, 4.75], [4.1, 1.89, 4.85], [7.13, 8.17, 0.68], [0.55, 1.79, 7.45], [3.06, 0.12, 7.19], [5.91, 8.04, 6.21], [8.52, 7.39, 3.51], [4.97, 0.63, 4.1], [4.67, 0.99, 2.36], [3.4, 3.19, 7.88], [4.94, 7.89, 4.8], [6.25, 0.81, 3.05], [3.41, 7.99, 4.52], [7.94, 2.94, 7.43], [3.3, 1.57, 7.93], [6.19, 0.97, 6.3], [5.84, 2.07, 1.95], [0.48, 0.04, 3.59], [1.48, 4.74, 0.75], [0.5, 6.41, 6.22], [5.07, 1.05, 0.71], [3.01, 7.6, 2.9], [4.16, 6.61, 3.82], [1.86, 0.13, 1.04], [6.74, 1.18, 4.66], [2.48, 0.01, 5.61], [0.73, 3.33, 6.98], [4.95, 4.53, 4.38], [1.9, 2.54, 8.4], [3.33, 1.38, 6.22], [4.78, 2.26, 8.37], [2.81, 1.84, 3.26], [1.73, 6.7, 2.27], [7.72, 1.22, 7.26], [0.34, 8.72, 1.87], [3.09, 0.39, 2.24], [7.17, 6.37, 7.66], [4.58, 3.83, 0.04], [7.51, 3.82, 3.12], [1.86, 0.77, 8.36], [1.5, 8.35, 7.01], [2.69, 6.17, 7.79], [5.14, 7.2, 8.64], [0.94, 2.05, 5.69], [0.56, 5.07, 4.01], [5.77, 4.08, 1.52], [6.03, 6.75, 4.57], [2.75, 5.12, 5.41], [7.53, 0.21, 5.9], [0.99, 2.8, 2.33], [1.46, 1.03, 2.48]], "H": [[1.6, 3.36, 4.22], [4.54, 1.25, 6.0], [7.01, 7.44, 1.6], [3.3, 3.01, 1.61], [7.48, 5.87, 3.86], [7.26, 0.82, 8.21], [5.09, 7.42, 2.13], [3.46, 3.81, 6.91], [2.61, 3.97, 5.63], [1.28, 4.34, 7.17], [5.18, 4.8, 7.46], [0.29, 3.13, 0.54], [8.41, 2.07, 3.43], [8.18, 8.15, 7.73], [0.11, 7.34, 5.6], [2.35, 5.08, 8.32], [6.5, 3.26, 3.36], [4.39, 3.11, 2.74], [1.67, 6.6, 4.68], [7.27, 7.79, 5.83], [8.49, 0.95, 0.32], [5.82, 0.12, 8.0], [3.5, 6.88, 6.1], [6.82, 2.44, 4.51], [5.4, 4.5, 3.3], [6.86, 5.71, 2.17], [6.24, 3.87, 7.05], [5.53, 2.04, 7.45], [8.64, 2.2, 4.85], [0.61, 3.37, 5.7], [3.97, 8.26, 7.39], [6.91, 5.47, 8.53], [6.77, 8.65, 2.73], [3.19, 7.66, 0.37], [4.38, 3.46, 6.0], [5.72, 6.51, 0.56], [8.47, 4.89, 7.16], [8.79, 5.86, 2.19]], "N": [[6.94, 3.52, 6.38], [1.39, 5.75, 5.15], [4.65, 4.75, 1.05], [1.34, 6.89, 7.49], [8.03, 5.66, 6.61], [7.92, 7.43, 8.41], [1.4, 3.95, 3.4], [5.82, 5.42, 5.3], [1.11, 7.61, 1.17], [5.78, 6.9, 7.26], [0.25, 5.39, 0.41], [2.43, 5.4, 1.75], [3.51, 5.93, 6.5], [5.7, 8.62, 0.15], [3.38, 3.14, 2.61], [8.03, 0.52, 1.14], [8.32, 2.63, 2.55], [7.05, 4.75, 1.87], [4.84, 3.17, 5.12], [7.22, 6.87, 3.81], [1.28, 3.23, 0.85], [7.51, 3.32, 8.81], [8.05, 4.49, 4.33], [3.64, 6.81, 0.03], [3.59, 5.21, 4.13], [0.48, 6.22, 2.99], [4.3, 6.84, 2.37]]}}, "density": {"method": "It's an input.", "g_per_cm3": 2.65}, "pressure": {"method": "The static pressure at that density, in r²SCAN+rVV10 by our DFT code.", "known_error": "It was within 1.5 GPa of VASP's in 19 films. It depends on the quench, and isn't a prediction of a deposited film's stress.", "caution": "Some of these results are doubtful; see the notes after them.", "gpa": 24.7, "notes_on_the_results": {"caution": ["At this density the quenched network is strongly compressed, so the values below aren't those of a film that is free of stress."]}}, "thermal_conductivity": {"method": "Calculated by the harmonic theory of Allen and Feldman, in r²SCAN+rVV10 without spin, by our plane-wave PAW DFT code. That relaxed the cell's atoms again at its volume, to 0.003 eV/Å, and found its force constants by perturbation theory, at 500 eV and the k-point (¼, ¼, ¼). They were interpolated to 4×4×4 wavevectors. The long-ranged forces of the Born charges are left out in this cell, and the levels there are smeared by 0.05 eV. A mode's diffusivity sums its couplings to the others by the heat flux, and we gave that sum's delta function a Gaussian's standard deviation of 2.4 meV, which is four spacings of the lower half of the modes. The modes have Bose–Einstein statistics, and the structure is frozen at every temperature. Anharmonicity, the long free paths of sound waves, any electrons' heat and a film's interfaces are left out.", "known_error": "It failed its check, and can read far too low. For 17 films of silicon nitride, silicon and carbon at room temperature, it gave a median 0.7 of the measured value, and 0.4 to 1.0 for eight in ten. It told them apart no better than one constant does. Hydrogenated silicon came out at a third of the measured value, and a bulk diamond-like carbon at under a tenth. Three carbon films read 0.8 to 1.5 at room temperature, and 0.4 to 0.9 at 100 K.", "cautions": ["Some of these results are doubtful; see the notes after them."], "at_300_k_w_per_m_k": 1.85, "along_x_y_and_z_at_300_k_w_per_m_k": [2.08, 1.68, 1.78], "by_temperature_w_per_m_k": {"100 K": 0.466, "150 K": 0.873, "200 K": 1.25, "250 K": 1.58, "300 K": 1.85, "400 K": 2.23, "500 K": 2.48, "600 K": 2.64}, "notes_on_the_results": {"cautions": ["In this cell, halving or doubling the Gaussian changes the value at 300 K by 11%.", "In this cell, halving or doubling the Gaussian changes the value at 100 K by 32%.", "Its response to a field was very uneven, or off by over 10% by the program's estimate, so it was run again without the field."]}}, "run_times": ["r²SCAN+rVV10 relaxation, perturbation theory with a field and Allen–Feldman sums in our DFT code (128 atoms): 493 s on 16 vCPUs (AMD EPYC).", "r²SCAN+rVV10 relaxation, perturbation theory and Allen–Feldman sums in our DFT code (128 atoms): 378 s on 16 vCPUs (AMD EPYC)."]}